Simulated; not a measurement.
{"film": "amorphous InGaZnO₄ of low density (5.24 g/cm³)", "defect": "one H in an oxygen vacancy", "method": "Plane-wave PAW DFT in VASP 6.6.1, with the potentials In_d, Ga_d_GW, Zn, O and H, at 450 eV, in a periodic amorphous cell of about 72 metal atoms, made self-consistent at the one k-point (¼, ¼, ¼). Each run begins with a rough one in PBEsol, which in a charged cell gives a BRMIX warning, as it starts from neutral atoms. Every run is a single point at a structure that r²SCAN relaxed in our DFT code, in a cell that a learned potential had quenched. A defect's structure is a minimum from a search about one site. It needn't be the lowest there, nor its charge the stable one. The cell has one defect for about 100 O, and a uniform background cancels any charge. Its O are matched to the perfect film's by the least movement, which also names any vacant site, and a distance from the defect is from the nearest of that site and its H. r²SCAN and LAK are meta-GGAs, and HSE06 is a screened hybrid. A shift is a core electron's binding energy, as XPS sees it, less its element's mean in the perfect cell. An initial-state shift has no hole, and is that of the depth of r²SCAN's 1s level, for the metals too. A shift with the hole comes from the cost in total energy of taking an electron from one atom's O 1s, In 3d, Ga 2p or Zn 2p shell and out of the cell, while the valence electrons relax, without spin, and the atoms and the other core electrons are held. That cost less the 1s level's depth is set against its mean over eight O, or two atoms of that metal, drawn at random from the perfect cell, and the difference is added to the initial-state shift. A defect's cell is aligned with the perfect one on the levels of the half of the atoms that lie furthest from the defect. The atoms described are any hydroxyl's O, the nearest metal to any H on metal and, where electrons are trapped, the nearby metal or pair of metals whose spheres gain most s electrons in r²SCAN. Beside an H, those must also match the metals that hold the electrons in our DFT code. If that leaves no O or no metal, the most changed one is added, which is that within 4 Å whose 1s level the defect moves most, up or down. In, Ga and Zn count as bonded to O within 2.65, 2.35 and 2.5 Å, and to H within 2.45, 2.2 and 2.25, and H to O within 1.3.", "film's_making": "The film is modelled by 8 cubic, periodic and stoichiometric cells of 168 atoms, with no surface and no hydrogen of their own. A learned potential cooled each from a melt, at 10 K/ps from 1,900 to 700 K, in a swollen box that it then released, which left it less dense, with wider voids. r²SCAN relaxed the cells to zero pressure, though a cube keeps a shear stress of about 1 GPa, and aged them: it put a vacancy (neutral, and +2) or a proton at each O, or a hydride beside each metal atom, relaxed, undid that and relaxed again, and kept any form that was over 0.04 eV lower with no O–O or metal–metal bond. A wider search can still find lower ones. A sputtered or ALD film isn't made so, and its structure may differ.", "known_errors": "An initial-state shift can have the wrong sign beside a defect: in our first 450 or so defects, r²SCAN's hole added 0.4 to 1.0 eV at a hydroxyl, and took 0.3 to 1.0 eV from a metal with trapped electrons, 0.2 ± 0.1 from a hydride's metal and 0.1 ± 0.2 from an O beside a vacancy. Beside a charged defect that was alone, with no free carriers, the shifts would be roughly 0.2 eV higher for each positive charge and lower for each negative one, which can be 100% of them, and that isn't added. The few drawn atoms leave the zero of the shifts with a hole unsure by about 0.04 eV, or 8% of a shift of 0.5 eV. In five defects' cells, a cutoff of 600 eV or four k-points moved r²SCAN's shifts by at most 0.01 eV, or 2% of their mean size. Between gases, such shifts were within about 5% of those of PySCF with all electrons, though each metal had only two or three gases. No larger cell was tried, and no second code has repeated a film.", "lab_check": "Against hydroxyls' measured O 1s shifts in eight crystalline hydroxides and oxyhydroxides, r²SCAN's were 14% (0.16 eV) off on average, mostly too small, which passes our bar of 25%. LAK's and HSE06's were 12% off. In amorphous InGaZnO₄, ZnGa₂O₄ and ZnAl₂O₄, seven separations of O 1s from a metal's line, less the same in that metal's own oxide, were 92% (0.23 eV) off in r²SCAN, which misses that bar, though the sources themselves scatter by 0.1 to 0.3 eV. The shifts of metal–metal bonds in GaSe and InSe had the right sign and were 33% too small, but are too few for a test. No shift at a vacancy or a hydride was checked.", "series": "XPS shifts: single H atoms in oxygen vacancies in amorphous InGaZnO₄ of low density (5.24 g/cm³)", "cell": {"name": "cell 7, site 142", "atoms_with_no_defect": "In24 Ga24 Zn24 O96", "side_Å": 13.43, "film's_density_g/cm³": 5.24}, "charge": "−1", "hydrogen_is": "H on metal", "metals_about_the_vacant_site_in_the_perfect_film": "Ga2Zn2", "atoms_within_4_Å_of_the_defect_or_described_below,_by_their_numbers_in_this_cell,_xyz_in_Å": "the vacant site: -0.33 0.12 0.08; H 167: 0.00 0.00 0.00; Ga 37: 0.89 0.96 -0.87; Zn 59: -1.14 2.35 0.75; O 166: 0.14 2.66 -0.56; Ga 41: 0.40 -1.45 2.35; O 91: 2.68 0.66 -0.48; O 129: 0.23 0.24 2.95; O 163: 0.91 0.61 -2.72; O 106: -2.83 1.66 0.24; O 78: 1.82 -2.03 1.39; O 86: -1.10 -2.34 1.89; Zn 64: 2.97 -1.28 -0.01; In 4: -1.13 -3.03 -0.26; O 136: -2.32 0.78 -2.59; Zn 58: -2.82 -0.97 -2.06; O 138: -2.99 -2.03 -0.53; O 156: 2.38 -1.87 -1.83; Ga 44: -3.18 1.98 -1.53; O 92: -2.75 -0.10 3.00; Ga 32: 1.82 -0.87 -3.23; O 141: -1.82 2.80 2.50", "about_this_form": ["A wider search in r²SCAN has since found a lower form at this site and charge.", "In r²SCAN this form's highest filled level lies over the conduction edge or within 0.3 eV of it, so in a larger cell the band may take its electrons.", "Its H is bonded as at charge +1, and metals nearby trap the two further electrons. Except in Ga-rich films with no In, such forms nearly always lie over their site's form at +1 in HSE06, even with the Fermi level at the conduction edge.", "The film doesn't go back once this defect is undone, so its changes include a lasting rearrangement."], "atoms": [{"line": "O 1s of atom 106", "is": "the most changed O within 4 Å", "neighbours_(and_how_many_O_each_metal_has)": "Ga at 1.83 Å (4 O), Zn at 1.90 Å (3 O), In at 2.07 Å (6 O)", "from_the_defect_Å": 2.95, "in_the_perfect_film": "Ga at 1.88 Å (4 O), Zn at 1.95 Å (4 O), In at 2.13 Å (6 O), Zn at 2.16 Å (4 O)", "moved_from_there_Å": 0.17, "initial-state_shift_in_r²SCAN_eV": -0.48, "of_which_the_change_from_the_perfect_film_eV": -0.39, "shift_with_the_hole_eV": {"r²SCAN": -0.52, "LAK": -0.54, "HSE06": -0.55}}, {"line": "Ga 2p of atom 37", "is": "the nearest metal to an H on metal", "neighbours": "O at 1.86, 1.88 and 1.88 Å; H at 1.57 Å; nearest metal Zn at 2.94 Å", "from_the_defect_Å": 1.57, "in_the_perfect_film": "O at 1.83, 1.85, 1.85 and 1.90 Å; nearest metal Zn at 2.85 Å", "moved_from_there_Å": 0.18, "initial-state_shift_in_r²SCAN_eV": -0.1, "of_which_the_change_from_the_perfect_film_eV": -0.24, "shift_with_the_hole_eV": {"r²SCAN": -0.17, "LAK": -0.19, "HSE06": -0.2}}, {"line": "In 3d of atom 4", "is": "a metal with a share of the trapped electrons", "neighbours": "O at 2.10, 2.13 and 2.25 Å; nearest metal In at 3.03 Å", "from_the_defect_Å": 3.24, "in_the_perfect_film": "O at 2.06, 2.10, 2.11, 2.13 and 2.25 Å; nearest metal Ga at 2.86 Å", "moved_from_there_Å": 1.93, "s_electrons_gained_in_r²SCAN": 0.22, "initial-state_shift_in_r²SCAN_eV": -0.3, "of_which_the_change_from_the_perfect_film_eV": -0.09, "shift_with_the_hole_eV": {"r²SCAN": -1.05, "LAK": -1.04, "HSE06": -1.14}}], "other_atoms_within_4_Å": {"columns": "the atom (and its neighbours), its distance from the defect in Å, its initial-state shift in r²SCAN, and the change in that from the perfect film, in eV", "rows": ["Zn 59 (3 O, was 4 O) 2.47 0.84 0.16", "O 166 (InGaZn) 2.66 0.03 -0.04", "Ga 41 (4 O) 2.80 0.17 0.17", "O 91 (InGaZn) 2.80 -0.15 -0.25", "O 129 (In2Ga) 2.92 0.10 0.14", "O 163 (Ga2Zn) 2.93 0.31 -0.08", "O 78 (InGaZn) 3.06 0.19 -0.06", "O 86 (InGa2) 3.15 0.18 -0.29", "Zn 64 (5 O) 3.23 -0.34 -0.01", "O 136 (GaZn2) 3.40 -0.47 0.04", "Zn 58 (4 O) 3.47 0.04 0.00", "O 138 (InGaZn) 3.47 -0.38 -0.04", "O 156 (InGaZn) 3.54 -0.31 -0.02", "Ga 44 (4 O) 3.77 -0.55 -0.22", "O 92 (InGa2) 3.80 -0.02 -0.20", "Ga 32 (4 O) 3.81 0.11 0.04", "O 141 (In2GaZn) 3.91 0.61 -0.18"]}, "initial-state_shifts_in_r²SCAN_of_the_cell's_95_O": {"mean_change_from_the_perfect_film_of_the_12_within_4_Å_eV": -0.12, "greatest_eV": {"here": 0.9, "at_the_same_sites_in_the_perfect_film": 0.86}, "number_over_+0.8_eV": {"here": 2, "at_the_same_sites_in_the_perfect_film": 1}}, "rough_addition_to_the_shifts_beside_the_defect_if_it_were_alone,_with_no_background_or_free_carriers,_as_a_point_charge_in_the_film's_calculated_static_permittivity_eV": -0.25, "mean_seconds_for_one_hole_on_16_vCPUs,_with_the_last_two_starting_from_r²SCAN's_orbitals": {"the start in PBEsol": 259, "r²SCAN": 398, "LAK": 530, "HSE06": 2505}, "run_times": ["r²SCAN ground state, with core levels and field gradients, in VASP, 2 runs (168 atoms): 525 to 881 s each on 16 vCPUs (AMD EPYC).", "single points with a core hole in r²SCAN, then LAK, then HSE06, in VASP, 3 runs (168 atoms): 3,255 to 4,151 s each on 16 vCPUs (AMD EPYC, Intel Xeon).", "LAK ground state, with core levels and field gradients, in VASP (168 atoms): 1,040 s on 16 vCPUs (AMD EPYC).", "HSE06 ground state, with core levels and field gradients, in VASP (168 atoms): 2,427 s on 16 vCPUs (Intel Xeon)."]}